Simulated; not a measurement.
{"formula": "MgRh5Ga4", "space_group": "P4/mmm", "property": "Bader charges", "method": {"name": "r²SCAN, with Bader's analysis of the density", "program": "our DFT code", "known_error": "In our tests on over 100 crystals, our DFT code's and VASP's mean charges of an element differed by 0.01 e in the median, and by about 0.3 e at most, in perchlorates, where our DFT code's match a calculation with all the electrons."}, "notes": ["Sites are numbered by element in the order of the structure's list, and are given only where an element's atoms differ by 0.05 e or more.", "A Bader charge is not an oxidation state: in a salt it's usually smaller, and in an alloy it also counts how the atoms share the space.", "Our own script averages the atoms' charges, and gives any maximum of the density on a bond between two like atoms of a non-metal or metalloid to those atoms.", "Electrons between the atoms, as in an electride, count as an atom's unless the density has a maximum there."], "structure": {"cell": {"a": 3.015, "c": 15.108}, "sites": [["Mg", "1a", 0, 0, 0], ["Rh", "1d", 0.5, 0.5, 0.5], ["Rh", "2h", 0.5, 0.5, 0.1095], ["Rh", "2h", 0.5, 0.5, 0.3039], ["Ga", "2g", 0, 0, 0.1996], ["Ga", "2g", 0, 0, 0.4002]], "relaxed_in": "r²SCAN", "starting_structure": "a calculated one from the Open Quantum Materials Database"}, "values": {"mean_charges_e": {"Mg": 1.59, "Rh": -0.85, "Ga": 0.67}, "charges_of_unlike_sites_e": {"Rh1": -0.66, "Rh2": -1.14, "Rh3": -0.66}, "mean_basin_volumes_Å3": {"Mg": 5.1, "Rh": 17.8, "Ga": 10.8}}, "ground_state": {"method": "r²SCAN", "program": "our DFT code", "energy_above_hull_meV_per_atom": 34, "magnetic_order": "none"}, "run_times": {"this_property": ["Our DFT code, r²SCAN single point with Bader charges (10 atoms, 676 k-points): 29 s on 4 vCPUs (AMD EPYC)."]}}